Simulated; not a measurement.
{"formula": "Tl2Pu2Cl7", "space_group": "Cmmm", "property": "magnetic ground state among collinear orders", "method": {"name": "r²SCAN+U (U = 1 eV on Pu)", "program": "dft", "known_error": "Our tests don't give its error for the magnetic order of a compound of Np or Pu, and it can choose the wrong order, or give one to a crystal that really has none."}, "notes": ["The moments are spins alone, and a site's is that within a sphere whose radius is about 0.4 of its atom's shortest bond.", "The values with spin–orbit coupling rest on a further run, with no atom moved and the spins started along c. All the others leave it out. A small change in an actinide's spin doesn't show that the coupling matters little.", "The polarisation is averaged over about 0.1 eV.", "The moments on plutonium are the spins alone, without the orbital moment, which opposes the spin and is usually as large or larger. The real moments on plutonium, and their order, may be quite different, and in many such metals they vanish. With five 5f electrons plutonium's real moment is about 1 μB at most, and with six it is zero, so a larger spin here doesn't mean a larger real moment."], "caution": "Some of these results are doubtful; see the notes after them.", "structure": {"cell": {"a": 8.919, "b": 10.549, "c": 7.217}, "sites": [["Tl", "4g", 0.2757, 0, 0], ["Pu", "4j", 0, 0.2228, 0.5], ["Cl", "2c", 0.5, 0, 0.5], ["Cl", "4k", 0, 0, 0.2635], ["Cl", "8m", 0.25, 0.25, 0.2561]], "relaxed_in": "r²SCAN+U (U = 1 eV on Pu)", "starting_structure": "a calculated one from the Alexandria database"}, "values": {"magnetic_order": "ferromagnetic", "kind_of_order_is_decided_in_this_method": false, "net_moment_μB_per_formula_unit": 11.0, "magnetisation_T": 0.38, "site_moments_μB": {"Pu": 5.17}, "spin_polarisation_at_fermi_level_percent": 100, "whole_band_gap_of_the_insulating_spin_eV": 4.28, "with_spin_orbit": {"sizes_of_spin_moments_μB": {"Pu": 5.01}, "net_spin_moment_μB_per_formula_unit": 10.72}, "without_it_on_the_same_k_points": {"sizes_of_spin_moments_μB": {"Pu": 5.17}, "net_spin_moment_μB_per_formula_unit": 11.0}, "list_of_orders": [{"order": "parallel spins", "energy_meV_per_magnetic_atom": 0}, {"order": "spins opposed in none of the Pu–Pu pairs at 4.50 Å, none at 4.70 Å, none at 5.85 Å and all at 7.22 Å", "energy_meV_per_magnetic_atom": 0.1}, {"order": "spins opposed in none of the Pu–Pu pairs at 4.50 Å, all at 4.70 Å, all at 5.85 Å and none at 7.22 Å", "energy_meV_per_magnetic_atom": 5.7}, {"order": "spins opposed in none of the Pu–Pu pairs at 4.50 Å, all at 4.70 Å, all at 5.85 Å and all at 7.22 Å", "energy_meV_per_magnetic_atom": 5.7}]}, "ground_state": {"method": "r²SCAN+U", "program": "dft", "energy_above_hull_meV_per_atom": 36}, "notes_on_the_results": {"notes": ["By their coarse meshes of k-points, the list's energies can be several meV off.", "The magnetic order is undecided, since the lowest states are too close to rank with confidence. One of them has opposed spins and no net moment, and the values are for another. The pairs that Cl bridges at over 140° are Pu–Cl–Pu at 5.85 Å (180°).", "This is the lowest state found from 12 collinear starts. The list's distances and energies, per Pu, are from rougher runs with fewer k-points, on the structure relaxed from parallel spins. With the full k-points, and relaxed only where that promised a gain, the best other state lies 0.1 meV per Pu higher. The list leaves out further states, from +7.8 up.", "The electrons with a U may settle in several states, and this is the lowest that a search found in this cell.", "It is a half-metal, with its gap in the minority spin.", "The crystal comes out as a metal with its U, which suits insulators: a U favours moments, and an order of charges or orbitals that would open a gap can be missed."]}}